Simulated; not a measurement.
{"formula": "Rb2FeSbF6", "space_group": "I4/mmm", "property": "Bader charges", "method": {"name": "r²SCAN+U (U = 2.5 eV on Fe), with Bader's analysis of the density", "program": "our DFT code", "known_error": "In our tests on over 100 crystals, our DFT code's and VASP's mean charges of an element differed by 0.01 e in the median, and by about 0.3 e at most, in perchlorates, where our DFT code's match a calculation with all the electrons."}, "notes": ["A Bader charge is not an oxidation state: in a salt it's usually smaller, and in an alloy it also counts how the atoms share the space.", "Our own script averages the atoms' charges, and gives any maximum of the density on a bond between two like atoms of a non-metal or metalloid to those atoms.", "The values leave out spin–orbit coupling.", "The remaining notes are on the crystal's structure and ground state.", "In our tests on five chlorides and bromides, the gap in r²SCAN with a U was up to 1.5 eV too narrow. We have tested no fluoride, whose gap may be several eV too narrow.", "r²SCAN+U can choose the wrong magnetic order, or give one to a crystal that really has none."], "structure": {"cell": {"a": 6.085, "c": 10.063}, "sites": [["Rb", "4d", 0, 0.5, 0.25], ["Fe", "2a", 0, 0, 0], ["Sb", "2b", 0, 0, 0.5], ["F", "4e", 0, 0, 0.1939], ["F", "8h", 0.247, 0.247, 0]], "relaxed_in": "r²SCAN+U (U = 2.5 eV on Fe)", "starting_structure": "a calculated one from the Alexandria database"}, "values": {"mean_charges_e": {"Rb": 0.91, "Fe": 1.59, "Sb": 1.54, "F": -0.83}, "mean_basin_volumes_Å3": {"Rb": 27.6, "Fe": 9.5, "Sb": 23.4, "F": 16.4}}, "ground_state": {"method": "r²SCAN+U", "program": "our DFT code", "energy_above_hull_meV_per_atom": 215, "magnetic_order": "antiferromagnetic"}, "run_times": {"this_property": ["Our DFT code, r²SCAN+U single point with Bader charges (20 atoms, 108 k-points, spin-polarised): 44 s on 16 vCPUs (Intel Xeon)."]}}